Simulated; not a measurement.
{"formula": "CeAc(BO3)2", "space_group": "C2/c", "property": "band gap", "method": {"name": "HSE06, without phonons or spin–orbit coupling", "program": "dft", "known_error": "We have no test on such magnets, and in our tests on 44 magnetic insulators of 3d metals HSE06 missed the measured gap by 0.7 eV on average."}, "notes": ["The least direct gap is taken within one spin.", "Spin–orbit coupling, which is left out, splits a partly filled f shell, and may change this gap markedly.", "Coordinates of k are in the reciprocal axes of the conventional cell.", "The remaining notes are on the crystal's structure and ground state.", "r²SCAN+U can choose the wrong magnetic order, or give one to a crystal that really has none."], "caution": "The crystal's structure or ground state is in some doubt; see the notes after the results.", "structure": {"cell": {"a": 8.55, "b": 9.913, "c": 6.736, "beta": 110.18}, "sites": [["Ce", "4e", 0, 0.0977, 0.25], ["Ac", "4e", 0, 0.6513, 0.25], ["B", "8f", 0.2429, 0.3845, 0.216], ["O", "8f", 0.1026, 0.118, 0.6269], ["O", "8f", 0.1591, 0.2658, 0.1499], ["O", "8f", 0.1862, 0.4971, 0.6098]], "relaxed_in": "r²SCAN+U (U = 1 eV on Ce)", "starting_structure": "a calculated one from the Alexandria database"}, "values": {"band_gap_eV": 4.26, "gap_type": "indirect, but nearly direct", "valence_top_at": "zone-boundary point k = (0, 1, 0)", "conduction_bottom_at": "Γ", "least_direct_gap_eV": 4.27, "least_direct_gap_at": "Γ", "band_gap_with_spin_orbit_eV": null, "sizes_of_the_largest_moments_within_atomic_spheres_μB": {"Ce": 0.94}}, "ground_state": {"method": "r²SCAN+U", "program": "dft", "energy_above_hull_meV_per_atom": 21, "band_gap_eV": 1.95, "band_gap_with_spin_orbit_eV": 1.93, "magnetic_order": "ferromagnetic", "kind_of_order_is_decided_in_this_method": false}, "notes_on_the_results": {"notes": ["Both edges belong to the majority spin.", "HSE06 with spin–orbit coupling isn't set up here for magnets. The change that the coupling makes in r²SCAN+U would leave a gap of 4.24 eV, but what it does to this partly filled shell there needn't hold in HSE06.", "The remaining notes are on the crystal's structure and ground state.", "The magnetic order is undecided, since the lowest states are too close to rank with confidence.", "The gap depends on the order: in r²SCAN+U and on the same k-points, another state, with opposed spins and no net moment, has a gap that is 0.12 eV wider."]}, "run_times": {"this_property": ["HSE06 single point with band energies (20 atoms, 45 k-points, bands at 5 k-points, spin-polarised): 6.0 min on 32 vCPUs (Intel Xeon)."]}}